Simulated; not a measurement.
{"formula": "ScZr2Co2", "space_group": "P4/mbm", "property": "relaxed structure and formation energy", "method": {"name": "r²SCAN", "program": "dft", "known_error": "On magnetic metals in our tests, it missed measured formation enthalpies by 0.08 eV per atom and volumes by 2% on average. Its competing phases and elements may have used any of our builds. Put on one zero, their energies agreed within 0.13 meV per atom in nine of ten, but about one magnetic run in fifty ended in another state."}, "notes": ["A learned potential took the relaxation's first steps, and DFT finished it. No distortion of lower symmetry was looked for, except any that an order of spins or orbitals brings, so the crystal may be unstable against one.", "The hull is built from a list of measured and predicted phases of these elements, in the same method. Most of those were relaxed by a learned potential and then loosely by DFT, which in a few left the potential's cell as it was.", "In our tests the cohesive energies of 22 transition metals missed by 0.4 eV per atom on average, and a compound carries its elements' errors in proportion.", "The states at the Fermi level are averaged over about 0.1 eV.", "The formation energy is relative to hcp Sc (ferromagnetic in r²SCAN, unlike the real metal; the moments lower that metal by about 40 meV per Sc atom), ω-Zr (lower in r²SCAN than its usual form) and ferromagnetic fcc Co (lower in r²SCAN than its usual form).", "Our list of phases has no other structure of this formula, so none was compared.", "r²SCAN puts the magnetic metals Cr, Fe and Co too low in energy beside many of their compounds, so one that has been made can seem unstable, most of all where that element is among its competing phases. In our tests, the formation energies of CoSb, Co₂P, Zr₂Co, HfCo₂, FeGe, FeSi and Cr₃Si lay about 0.1 to 0.2 eV per atom above measured ones, but those of Pt's alloys with Cr or Fe (CrPt₃, FePt, FePt₃ and Fe₃Pt) lay about as far below.", "r²SCAN can give a metal moments that are too large, or that the real one lacks, and can choose the wrong order."], "values": {"formation_energy_eV_per_atom": -0.15, "energy_above_hull_meV_per_atom": 128, "cohesive_energy_eV_per_atom": 5.12, "band_gap_eV": 0.0, "states_at_fermi_level_per_eV_per_atom": 0.92, "unenhanced_sommerfeld_coefficient_mJ_per_K2_per_mol_of_atoms": 2.18, "density_g_per_cm3": 6.46, "volume_Å3_per_atom": 17.75, "magnetic_order": "antiferromagnetic", "kind_of_order_is_decided_in_this_method": true, "net_moment_μB_per_formula_unit": 0.0, "dimensions_of_bonding": 3, "is_polar": false, "nearest_neighbours_Å": {"Zr–Co": 2.71, "Sc–Co": 2.88}, "neighbours": {"Sc": "4 Co at 2.88 Å, 8 Zr at 3.21 Å and 2 Sc at 3.28 Å", "Zr": "6 Co (2 at 2.71 and 4 at 2.72 Å), 4 Sc at 3.21 Å and 3 Zr (2 at 3.28 and 1 at 3.37 Å)", "Co": "6 Zr (2 at 2.71 and 4 at 2.72 Å), 1 Co at 2.73 Å and 2 Sc at 2.88 Å"}, "lowest_mixture_of_other_formulas": [{"formula": "ScZrCo2", "space_group": "Fm-3m", "share_of_atoms": 0.533, "formation_energy_eV_per_atom": -0.344, "structure_is_from": "the Materials Project"}, {"formula": "ScZr2Co3", "space_group": "P-3m1", "share_of_atoms": 0.267, "formation_energy_eV_per_atom": -0.339, "structure_is_from": "Alexandria"}, {"formula": "ScZr8", "space_group": "P6/mmm", "share_of_atoms": 0.2, "formation_energy_eV_per_atom": -0.02, "structure_is_by_analogy": true}], "energy_above_that_mixture_meV_per_atom": 128}, "structure": {"cell": {"a": 7.36, "c": 3.277}, "sites": [["Sc", "2a", 0, 0, 0], ["Zr", "4h", 0.1617, 0.6617, 0.5], ["Co", "4g", 0.3687, 0.8687, 0]], "relaxed_in": "r²SCAN", "before_relaxation": {"source": "a calculated one from the Alexandria database", "space_group": "P4/mbm", "cell": {"a": 7.219, "c": 3.367}, "sites": [["Sc", "2a", 0, 0, 0], ["Zr", "4h", 0.1636, 0.6636, 0.5], ["Co", "4g", 0.3711, 0.8711, 0]]}}, "run_times": {"relaxation_and_ground_state": ["The learned potential PET-OMat, first guess at the structure, which DFT may not use (10 atoms): 7 s on 4 vCPUs (Intel Xeon).", "r²SCAN single point, 9 runs: from 10 s (10 atoms, 192 k-points, light settings) to 42 s (10 atoms, 500 k-points, spin-polarised) on 4 vCPUs (AMD EPYC), summing to 3.9 min.", "r²SCAN single point, 6 runs (spin-polarised): from 12 s to 23 s (both of those: 20 atoms, 96 k-points, light settings) on 16 vCPUs (AMD EPYC), summing to 1.8 min.", "r²SCAN relaxation, 2 runs (10 atoms, 216 k-points, spin-polarised): 17 s (5 steps) and 22 s (7 steps) on 16 vCPUs (AMD EPYC).", "r²SCAN single point with band energies (10 atoms, 500 k-points, bands at 230 k-points, spin-polarised): 33 s on 16 vCPUs (AMD EPYC).", "Together these used 63 vCPU-minutes."]}}